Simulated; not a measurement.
{"formula": "Ni5Ge3", "space_group": "C2/c", "property": "plasma frequency and Fermi velocity", "method": {"name": "r²SCAN", "program": "The DFT code and BoltzTraP2 26.3.1", "known_error": "In our tests on 28 metals, its plasma frequencies missed the measured ones by 13% in the median and were mostly too high, most of all in the magnets Fe and FeSn, at 1.7 and 2.6 times the measured."}, "notes": ["BoltzTraP2 interpolated the bands from 2211 irreducible k-points. The sums over the Fermi surface are at 300 K, without spin–orbit coupling. The plasma frequency is Drude's, unscreened. All electrons are taken to have one mean free path λ, which isn't calculated. Correlations that make electrons heavier are left out."], "caution": "Some of these results are doubtful; see the notes after them.", "structure": {"cell": {"a": 10.722, "b": 6.674, "c": 6.308, "beta": 120.88}, "sites": [["Ni", "4c", 0.25, 0.25, 0], ["Ni", "8f", 0.0728, 0.2438, 0.1454], ["Ni", "8f", 0.174, 0.4135, 0.586], ["Ge", "4e", 0, 0.6032, 0.25], ["Ge", "8f", 0.1509, 0.0662, 0.5489]], "relaxed_in": "r²SCAN", "starting_structure": "a calculated one from the Materials Project"}, "values": {"plasma_frequency_eV": 3.4, "rms_fermi_velocity_1e5_m_per_s": 3.08, "resistivity_times_mean_free_path_1e-16_ohm_m2": 14.4, "lowest_plasma_frequency_eV": 3.12, "highest_plasma_frequency_eV": 3.57, "resistivity_times_mean_free_path_along_best_axis_1e-16_ohm_m2": 13.1, "resistivity_times_mean_free_path_along_worst_axis_1e-16_ohm_m2": 15.7}, "ground_state": {"method": "r²SCAN", "program": "dft", "energy_above_hull_meV_per_atom": 0, "magnetic_order": "none"}, "notes_on_the_results": {"notes": ["The plasma frequency is 3.57 eV along b, 3.51 at 7° from the normal to the ab plane and 3.12 at 7° from a, with a root mean square of 3.40.", "The resistivity times λ is 13.1 × 10⁻¹⁶ Ω m² along b, 14.6 at 5° from the normal to the ab plane and 15.7 at 5° from a, with a harmonic mean of 14.4.", "These figures aren't quite converged: between the two densest k-meshes that were used, the lowest, the middle and the highest plasma frequency differ by 0.10, 0.14 and 0.11 eV, and their root mean square by 3%.", "The remaining notes are on the crystal's structure and ground state.", "The crystal's relaxation began in space group C2 with 16 atoms in the primitive cell, and ended within 0.03 Å of the higher symmetry of space group C2/c."]}, "run_times": {"this_property": ["r²SCAN single point with band energies, 10 runs (16 atoms, 240 k-points): from 31 s (bands at 116 k-points) to 2.3 min (bands at 737 k-points) on 16 vCPUs, summing to 9.6 min.", "BoltzTraP2, band interpolation and Boltzmann transport, 4 runs (16 atoms, 7 bands): from 4 s (116 irreducible k-points) to 22 s (2,211 irreducible k-points) on 4 vCPUs (Intel Xeon), summing to 38 s.", "Together these used 2.6 vCPU-hours."]}}